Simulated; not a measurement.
{"formula": "TiNbPtAl", "space_group": "Pmmm", "property": "orbital make-up of the electronic states", "method": {"name": "r²SCAN, with Löwdin's projections of the states", "program": "our DFT code", "known_error": "In our tests on 61 crystals, our DFT code and VASP agreed within 0.05 eV on a centre and 1 point on a share nine times in ten, but another choice of orbitals often changes a share by 10 to 60% of itself, and typically moves a centre by 0.1 eV, or by 0.3 for an early metal's d and 0.7 for a metal's p."}, "notes": ["Our DFT code projects the states on free atoms' orbitals, made orthogonal by Löwdin's method, and our own script averages over energy, so counts and shares are approximate.", "A shell's centre is the mean energy of the middle 80% of its filled states, over all its element's atoms, and its marks are the means around their 10% and 90% points. Its count includes its share of the bonds, so a formally empty shell has one too.", "Energies are from the Fermi level, and states are counted down to −12 eV, or −17 for Ti 3d, Nb 4d and Al 3p. A shell may have gaps between its marks, so its centre is a mean and needn't be a level. Weight in a distant band can pull a mark far out, and the centre too.", "Densities of states are of both spins, and are converged to about 5%, except beside narrow peaks and in dips. Those at the Fermi level are averaged over about 0.1 eV, so beside a steep edge they take in its tail.", "The rest of the states lies in shells that aren't named, such as most elements' outer s, or in no orbital, as between the atoms. Most metals' empty p shells aren't projected on, so their neighbours' counts and shares take in part of that weight.", "These states are calculated without spin–orbit coupling, which would split Pt 5d."], "structure": {"cell": {"a": 3.728, "b": 4.073, "c": 4.181}, "sites": [["Ti", "1a", 0, 0, 0], ["Nb", "1f", 0.5, 0.5, 0], ["Pt", "1d", 0.5, 0, 0.5], ["Al", "1g", 0, 0.5, 0.5]], "relaxed_in": "r²SCAN", "starting_structure": "a calculated one from the Alexandria database"}, "values": {"filled_shells": {"Ti 3d": {"electrons_per_atom": 2.8, "centre_eV": -1.86, "lower_mark_eV": -4.8, "upper_mark_eV": -0.3}, "Nb 4d": {"electrons_per_atom": 4.5, "centre_eV": -2.08, "lower_mark_eV": -5.2, "upper_mark_eV": -0.4}, "Pt 5d": {"electrons_per_atom": 8.9, "centre_eV": -4.07, "lower_mark_eV": -5.2, "upper_mark_eV": -2.0}, "Al 3p": {"electrons_per_atom": 2.3, "centre_eV": -3.24, "lower_mark_eV": -6.2, "upper_mark_eV": -0.8}}, "states_at_the_fermi_level_per_eV_per_atom": 0.64, "mean_states_per_eV_per_atom_in_ranges_from_the_fermi_level": {"−1.5 to 0 eV": 0.84, "−0.3 to 0 eV": 0.64, "0 to 0.3 eV": 0.75, "0 to 1.5 eV": 0.64}, "shares_at_the_fermi_level_percent": {"Nb 4d": 38, "Ti 3d": 31, "Pt 5d": 13, "Al 3p": 8, "the rest": 10}, "states_at_the_fermi_level_per_eV_per_atom_of_its_element": {"Ti 3d": 0.79, "Nb 4d": 0.96, "Pt 5d": 0.33, "Al 3p": 0.21}}, "ground_state": {"method": "r²SCAN", "program": "our DFT code", "energy_above_hull_meV_per_atom": 95, "magnetic_order": "none"}, "notes_on_the_results": {"notes": ["Within 1.5 eV of the Fermi level the density of states, per eV and atom and averaged over about 0.1 eV, is highest (1.06) at −0.65 eV. It stays above half of that from −2.23 to +0.72 eV, which reaches beyond those 1.5 eV. Within 1.5 eV of the Fermi level it is lowest (0.37) at +1.00 eV."]}, "run_times": {"this_property": ["Our DFT code, r²SCAN single point with density of states (4 atoms, 810 k-points, 4,608-point k-mesh for the density of states): 35 s on 4 vCPUs (AMD EPYC)."]}}